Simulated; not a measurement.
{"formula": "Zr5Sb3P", "space_group": "P6_3/mcm", "property": "surface energy and work function", "of": {"face": "(0 0 0 1)", "terminations": ["ZrP (out of Zr2P), with Zr3Sb3 at 1.50 Å beneath it as cut", "Zr (out of Zr2P), with Zr3Sb3 at 1.50 Å beneath it as cut"]}, "method": {"name": "r²SCAN on a slab", "program": "dft", "known_error": "In our r²SCAN tests, work functions were 0.2 eV too low on average and up to 0.7 (37 faces of 16 crystals), and five elements' mean surface energies within 21% of measurement; compounds' are untested."}, "notes": ["The surface stress is rough: in our test on one face of a metal, it went from 0.8 to 1.9 N/m with the mesh and the thickness.", "The cut shares one plane's atoms unevenly between the two sides, and a face that ends in a whole plane can have very different values.", "The cut breaks 22.3 Zr–Zr (3.01 to 3.69 Å), 19.1 Zr–Sb (3.01 to 3.26 Å) and 4.8 Zr–P (2.61 Å) bonds per nm², for the two new faces together.", "The slab's two sides differ, so its energy and stress are their means, and any pair of numbers is in the order of the terminations.", "The slab is bare and stoichiometric. A learned potential (PET-OMat) chose its cut and starting positions, from which r²SCAN relaxed it, with its middle held. A reconstruction may have been missed, and no other thickness was tried.", "The values leave out spin–orbit coupling."], "values": {"mean_surface_energy_J_per_m2": 1.26, "work_function_eV": [3.64, 3.15], "mean_tensile_surface_stress_averaged_over_directions_N_per_m": 1.2, "outer_atoms_move_out_from_slab_middle_A": [{"Zr": -0.23, "P": -0.05}, {"Zr": -0.26}]}, "structure": {"cell": {"a": 8.521, "c": 6.012}, "sites": [["Zr", "4d", "1/3", "2/3", 0], ["Zr", "6g", 0.2505, 0, 0.25], ["Sb", "6g", 0.6004, 0, 0.25], ["P", "2b", 0, 0, 0]], "relaxed_in": "r²SCAN", "starting_structure": "a calculated one from the Materials Project", "slab": {"atoms": 36, "thickness_A": 12.0, "surface_cell": {"a": 8.52, "b": 8.52, "gamma": 120.0}}}, "ground_state": {"method": "r²SCAN", "program": "dft", "energy_above_hull_meV_per_atom": 19, "magnetic_order": "none"}, "notes_on_the_results": {"notes": ["Another cut of this face gives 1.35 J/m², as the mean of its two sides.", "Another cut of this face gives 1.24 J/m²."]}, "run_times": {"this_property": ["The learned potential PET-OMat, first guess at the structure, which DFT may not use (18 atoms): 11 s on 4 vCPUs (Intel Xeon).", "The learned potential PET-OMat, screening and relaxations of candidate slabs, 4 runs (at most 112 atoms): from 38 s (1 face) to 4.4 min (11 faces) on 16 vCPUs, summing to 6.8 min.", "r²SCAN relaxation in a fixed cell, 6 runs (cell with vacuum): from 42 s (36 atoms, 30 k-points, 4 steps) to 7.8 min (108 atoms, 12 k-points, 6 steps) on 16 vCPUs (Intel Xeon), summing to 19 min.", "r²SCAN single point, 9 runs: from 11 s (18 atoms, 539 k-points) to 5.0 min (54 atoms, 42 k-points, cell with vacuum) on 16 vCPUs, summing to 15 min.", "r²SCAN single point, 2 runs: 2.5 min (36 atoms, 308 k-points) and 2.6 min (18 atoms, 567 k-points) on 4 vCPUs.", "Together these used 11 vCPU-hours.", "These runs were for 6 cuts of its faces together."]}}